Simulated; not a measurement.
{"material": "amorphous SiO₂/largely crystalline HfO₂ with an oxide layer of 75% Zr and 25% Nb", "family": "dipole layers between amorphous silica and largely crystalline hafnia", "design": {"dopant": "Nb", "codopant": "Zr", "share": 75}, "added_cations_1e14_per_cm2": {"Nb": 1.81, "Zr": 5.44}, "method": "Learned potentials made this structure. NEP89 quenched the two films, and PET-MAD relaxed them, and then, with every mass set to 25 u, melted the middle of the stack at 5000 K, held it at 3200 K for 4.5 ps, cooled it to 1400 K in 9 ps and then to 100 K, and relaxed it. r²SCAN at 500 eV (PAW, Γ point, dipole correction) then relaxed it for up to 12 steps, towards 0.12 eV/Å. Atoms tagged 0 stayed where the potentials put them, and those tagged 2 moved as one body. The undoped stacks' and crystalline oxides' values were calculated beforehand in the DFT code, with the same PAW files. A threshold shift is the vacuum step of a blank, which is the same stack with a layer of HfO₂, less this stack's.", "check_against_measurements": "This method missed its check: for six elements, differences between mean shifts were 0.32 V off, where 0.25 was allowed and predicting no change gives 0.44. That supports a large change's direction, and not its size. The other quantities are unchecked. No measured shift was compared for Nb. No measured shift was compared for Zr.", "limits": "There is no silicon channel, gate metal or fixed charge, and the layer was put at the interface by hand. The potentials have no explicit long-range electrostatics. PET-MAD's energies favour large dipoles more than r²SCAN's do, so it probably exaggerates differences between layers. The slab's free faces can set its gap. The melt's height is fixed by an assumed volume for each oxide, which the added thickness mostly repeats.", "note": "This is one small glass. Its step scatters from glass to glass by 0.6 to 1.2 V, depending on the layer, so only the mean of many is a prediction. A state's shares are as the DFT code divides it among the atoms, and another division would give other shares.", "zero_of_the_shifts": "The blank only adds HfO₂ to HfO₂, which should shift nothing, yet its vacuum step lies 0.26 ± 0.05 V from that of the stack with no layer, for an unknown cause. So the zero of these shifts is unsure by about that much, and those from the blank were mostly more negative than the measured ones. This layer's mean shift is negative from the blank and positive from the stack with no layer, so the calculation doesn't show which way it moves a threshold.", "threshold_shift_of_all_cells_V": {"mean": -0.087, "standard_error": 0.065, "cells": 128, "mean_from_the_stack_with_no_layer": 0.178}, "r2SCAN": {"vacuum_step_hafnia_less_silica_eV": -1.751, "slab_gap_eV": 3.461, "highest_filled_state_shares": {"Si": 0.0, "O": 0.94, "Hf": 0.05, "Zr": 0.01, "Nb": 0.0}, "lowest_empty_state_shares": {"Si": 0.01, "O": 0.34, "Hf": 0.03, "Zr": 0.12, "Nb": 0.5}, "threshold_shift_V": -0.081, "largest_force_left_eV_per_angstrom": 0.111, "dopants": {"Nb": {"effective_coordination_number": 4.86, "oxygen_bond_angstrom": 1.921, "share_of_its_oxygens_on_Si": 0.27, "share_of_its_oxygens_on_Hf": 0.45}, "Zr": {"effective_coordination_number": 5.02, "oxygen_bond_angstrom": 2.06, "share_of_its_oxygens_on_Si": 0.27, "share_of_its_oxygens_on_Hf": 0.6}}, "Si_O_Si_bridges": 41, "oxygens_on_one_Si": 14, "O_O_bonds": 0}, "structure_from_the_learned_potentials": {"cell_angstrom": [10.5, 10.5, 29.0], "elements": "Si O O O O Si O Si O O O O O O O O Si O O O O Si Si O Si Si Si Si O O O O O O O O O Si O O O Si Si O O O Si O Si Si Si Si O O Si O O O O O O O Si Si O O Si Si O Si O O Hf O O O Hf O O Hf O Hf Hf Hf O O O Hf Hf Hf O O O O O O O O O O O Hf O Hf Hf O O O Hf Hf O Hf O Hf O O O O O Hf Hf O O O O O Hf O O O O Hf Hf O Hf O O O O O O O Hf Hf Zr Nb Zr O O O O O Zr O Nb O O O O O O O O Zr Zr O O O Zr", "tags": "1111100110011010000000000111011101111111110010011001101101101011000000012121111111212112121212121221222211211111112122222122211122122111222212221111111111111111111111111", "positions_angstrom": [[2.639, 9.769, 10.879], [5.656, 3.997, 11.12], [6.98, 9.761, 12.46], [2.725, 8.163, 10.662], [3.986, 10.462, 10.303], [8.188, 0.898, 6.747], [1.486, 5.811, 5.098], [2.585, 2.681, 13.761], [0.285, 7.569, 11.064], [5.612, 6.841, 7.095], [10.018, 4.666, 8.357], [7.941, 3.227, 9.763], [8.146, 5.46, 14.213], [2.063, 1.444, 7.718], [8.788, 9.014, 10.33], [3.98, 1.221, 5.769], [5.26, 0.381, 6.34], [0.76, 6.857, 7.413], [5.217, 0.581, 7.941], [10.128, 4.132, 5.851], [8.543, 2.496, 7.074], [6.962, 6.324, 7.893], [1.515, 7.2, 6.007], [6.756, 0.891, 5.935], [4.861, 9.972, 9.049], [1.745, 6.896, 10.996], [9.22, 2.267, 10.156], [7.509, 0.793, 12.283], [9.312, 0.175, 5.773], [1.093, 2.51, 13.045], [7.96, 5.194, 11.514], [2.25, 6.364, 12.488], [3.102, 7.544, 6.221], [10.125, 9.631, 12.632], [3.786, 2.75, 12.683], [2.592, 1.349, 14.736], [6.276, 9.447, 9.653], [10.211, 0.602, 17.03], [1.46, 10.47, 10.0], [10.162, 1.579, 9.022], [6.589, 5.496, 9.242], [5.384, 3.078, 12.437], [1.259, 4.335, 5.812], [4.125, 8.691, 8.356], [1.616, 5.831, 9.719], [7.865, 5.227, 7.028], [2.407, 1.551, 6.088], [8.77, 7.408, 12.586], [8.779, 5.799, 12.77], [0.943, 5.465, 8.234], [9.067, 4.085, 7.106], [7.759, 9.153, 9.086], [8.596, 1.118, 11.132], [0.387, 9.993, 7.637], [9.572, 8.453, 11.633], [6.227, 1.752, 12.101], [1.448, 0.438, 5.392], [5.893, 3.825, 13.774], [6.182, 4.488, 18.258], [7.754, 7.709, 8.326], [10.322, 3.187, 10.909], [8.077, 10.421, 8.092], [7.046, 4.464, 10.402], [10.367, 3.504, 12.471], [0.643, 8.482, 5.455], [5.111, 9.277, 6.016], [0.287, 9.986, 6.014], [4.492, 8.036, 6.899], [2.027, 2.975, 5.354], [0.948, 0.635, 8.638], [1.867, 4.512, 7.315], [10.324, 5.115, 12.712], [8.417, 9.751, 22.363], [5.916, 2.69, 19.957], [4.536, 9.744, 23.85], [6.24, 1.088, 18.011], [7.341, 2.816, 18.467], [6.906, 6.054, 16.453], [7.489, 9.768, 16.113], [2.304, 6.166, 18.555], [9.997, 3.809, 15.688], [4.859, 8.075, 19.787], [0.582, 0.99, 23.46], [10.138, 1.013, 19.835], [7.302, 1.002, 22.08], [5.982, 6.271, 20.032], [3.483, 4.425, 18.327], [5.833, 0.997, 23.474], [5.702, 4.38, 15.631], [3.174, 6.235, 22.369], [0.755, 6.285, 20.001], [1.727, 9.737, 23.888], [9.415, 7.018, 17.468], [4.536, 6.239, 23.851], [3.596, 9.692, 20.245], [1.728, 6.234, 23.888], [1.307, 8.012, 18.289], [6.981, 6.251, 23.902], [1.731, 2.736, 23.887], [8.716, 6.295, 20.164], [4.586, 4.495, 21.886], [0.584, 7.988, 23.465], [4.582, 0.992, 21.888], [0.583, 4.487, 23.464], [7.403, 9.932, 18.178], [0.695, 9.874, 20.179], [4.539, 2.747, 23.843], [8.639, 2.689, 20.12], [4.832, 4.491, 19.82], [7.397, 6.163, 18.588], [3.51, 1.288, 18.122], [4.748, 0.913, 19.725], [0.855, 1.27, 17.952], [10.107, 4.589, 19.736], [9.829, 1.002, 21.877], [3.399, 2.727, 20.27], [9.833, 7.996, 21.881], [4.586, 7.987, 21.892], [9.786, 9.751, 23.835], [5.833, 4.497, 23.476], [8.419, 6.251, 22.369], [3.438, 6.232, 20.283], [7.304, 7.999, 22.084], [6.982, 2.748, 23.896], [6.979, 9.748, 23.893], [1.016, 4.499, 18.234], [2.186, 2.825, 18.649], [6.031, 9.799, 19.75], [2.055, 0.987, 22.072], [9.788, 6.245, 23.842], [6.597, 8.018, 18.122], [8.417, 2.752, 22.365], [3.172, 9.738, 22.371], [0.015, 6.613, 15.129], [9.026, 5.47, 16.005], [5.382, 0.596, 14.579], [9.831, 4.499, 21.88], [2.06, 7.986, 22.079], [7.304, 4.504, 22.085], [2.056, 4.487, 22.074], [8.691, 9.738, 19.847], [9.79, 2.747, 23.837], [5.835, 7.994, 23.478], [3.172, 2.739, 22.366], [0.979, 10.468, 13.782], [6.634, 9.783, 14.409], [8.752, 2.436, 15.014], [8.727, 4.53, 18.174], [9.015, 2.988, 13.15], [8.032, 0.852, 13.855], [4.072, 7.275, 18.087], [2.372, 10.132, 12.435], [10.33, 8.176, 19.766], [0.711, 2.749, 20.066], [0.494, 7.891, 16.511], [4.59, 9.501, 16.584], [4.31, 5.994, 15.315], [7.357, 3.218, 16.239], [10.24, 0.975, 15.464], [8.874, 1.197, 17.872], [5.84, 8.125, 14.497], [2.052, 6.65, 16.443], [10.01, 9.53, 17.309], [5.255, 7.626, 16.397], [2.359, 5.98, 14.495], [1.236, 9.11, 15.197], [4.574, 2.898, 16.156], [2.423, 4.071, 14.566], [4.149, 0.945, 16.163]]}, "structure_after_r2SCAN": {"cell_angstrom": [10.5, 10.5, 29.0], "elements": "Si O O O O Si O Si O O O O O O O O Si O O O O Si Si O Si Si Si Si O O O O O O O O O Si O O O Si Si O O O Si O Si Si Si Si O O Si O O O O O O O Si Si O O Si Si O Si O O Hf O O O Hf O O Hf O Hf Hf Hf O O O Hf Hf Hf O O O O O O O O O O O Hf O Hf Hf O O O Hf Hf O Hf O Hf O O O O O Hf Hf O O O O O Hf O O O O Hf Hf O Hf O O O O O O O Hf Hf Zr Nb Zr O O O O O Zr O Nb O O O O O O O O Zr Zr O O O Zr", "tags": "1111100110011010000000000111011101111111110010011001101101101011000000012121111111212112121212121221222211211111112122222122211122122111222212221111111111111111111111111", "positions_angstrom": [[2.624, 9.776, 10.852], [5.548, 3.91, 10.915], [6.994, 9.731, 12.311], [2.677, 8.182, 10.595], [3.981, 10.462, 10.298], [8.188, 0.898, 6.747], [1.486, 5.811, 5.098], [2.548, 2.663, 13.601], [0.245, 7.548, 11.074], [5.612, 6.841, 7.095], [10.018, 4.666, 8.357], [7.906, 3.201, 9.678], [7.923, 5.35, 14.115], [2.063, 1.444, 7.718], [8.792, 9.018, 10.296], [3.98, 1.221, 5.769], [5.26, 0.381, 6.34], [0.76, 6.857, 7.413], [5.217, 0.581, 7.941], [10.128, 4.132, 5.851], [8.543, 2.496, 7.074], [6.962, 6.324, 7.893], [1.515, 7.2, 6.007], [6.756, 0.891, 5.935], [4.861, 9.972, 9.049], [1.712, 6.914, 10.93], [9.205, 2.278, 10.093], [7.467, 0.8, 12.188], [9.312, 0.175, 5.773], [1.032, 2.542, 12.935], [7.851, 5.114, 11.462], [2.259, 6.341, 12.366], [3.102, 7.544, 6.221], [10.034, 9.605, 12.614], [3.684, 2.633, 12.45], [2.533, 1.389, 14.628], [6.272, 9.444, 9.648], [9.943, 0.656, 16.76], [1.44, 10.497, 10.01], [10.157, 1.579, 8.985], [6.551, 5.499, 9.211], [5.272, 2.974, 12.211], [1.259, 4.335, 5.812], [4.125, 8.691, 8.356], [1.604, 5.823, 9.7], [7.865, 5.227, 7.028], [2.407, 1.551, 6.088], [8.633, 7.36, 12.488], [8.637, 5.755, 12.714], [0.943, 5.465, 8.234], [9.067, 4.085, 7.106], [7.751, 9.153, 9.07], [8.605, 1.125, 11.087], [0.387, 9.993, 7.637], [9.509, 8.42, 11.612], [6.147, 1.667, 11.874], [1.448, 0.438, 5.392], [5.772, 3.744, 13.535], [5.94, 4.548, 18.049], [7.754, 7.709, 8.326], [10.294, 3.254, 10.804], [8.077, 10.421, 8.092], [6.975, 4.408, 10.313], [10.318, 3.543, 12.368], [0.643, 8.482, 5.455], [5.111, 9.277, 6.016], [0.287, 9.986, 6.014], [4.492, 8.036, 6.899], [2.027, 2.975, 5.354], [0.948, 0.635, 8.638], [1.867, 4.512, 7.315], [10.212, 5.138, 12.692], [8.104, 9.771, 22.1], [5.607, 2.695, 19.673], [4.223, 9.764, 23.586], [5.938, 1.179, 17.632], [7.069, 2.856, 18.221], [6.762, 6.161, 16.297], [7.129, 9.338, 15.869], [2.034, 6.181, 18.251], [9.874, 3.926, 15.506], [4.562, 8.105, 19.514], [0.269, 1.009, 23.197], [9.839, 0.97, 19.586], [6.989, 1.022, 21.817], [5.68, 6.29, 19.857], [3.202, 4.432, 18.06], [5.521, 1.017, 23.21], [5.652, 4.445, 15.346], [2.861, 6.255, 22.106], [0.505, 6.285, 19.756], [1.414, 9.757, 23.624], [9.192, 7.094, 17.514], [4.223, 6.258, 23.588], [3.29, 9.712, 19.978], [1.416, 6.254, 23.625], [1.082, 8.03, 18.032], [6.668, 6.27, 23.638], [1.418, 2.755, 23.624], [8.455, 6.304, 19.987], [4.273, 4.514, 21.623], [0.271, 8.007, 23.201], [4.269, 1.012, 21.625], [0.27, 4.507, 23.2], [7.035, 9.966, 17.895], [0.356, 9.837, 19.892], [4.226, 2.766, 23.58], [8.335, 2.676, 19.852], [4.54, 4.518, 19.556], [7.134, 6.2, 18.459], [3.195, 1.347, 17.865], [4.404, 0.948, 19.481], [0.539, 1.289, 17.745], [9.862, 4.589, 19.514], [9.516, 1.021, 21.613], [3.089, 2.756, 20.015], [9.521, 8.015, 21.618], [4.274, 8.006, 21.628], [9.474, 9.77, 23.571], [5.52, 4.517, 23.212], [8.107, 6.27, 22.106], [3.148, 6.284, 19.985], [6.991, 8.018, 21.82], [6.669, 2.768, 23.632], [6.666, 9.768, 23.63], [0.731, 4.53, 17.981], [1.872, 2.853, 18.4], [5.716, 9.897, 19.481], [1.742, 1.007, 21.809], [9.475, 6.265, 23.579], [6.341, 8.03, 18.065], [8.104, 2.771, 22.102], [2.859, 9.758, 22.107], [-0.62, 6.939, 15.022], [8.805, 5.515, 15.956], [5.192, 0.571, 14.352], [9.518, 4.519, 21.617], [1.747, 8.005, 21.816], [6.991, 4.524, 21.822], [1.743, 4.506, 21.811], [8.365, 9.818, 19.511], [9.477, 2.767, 23.573], [5.522, 8.014, 23.215], [2.859, 2.758, 22.102], [0.911, 10.528, 13.676], [6.369, 9.711, 14.14], [8.633, 2.544, 14.832], [8.477, 4.571, 17.99], [8.954, 2.966, 12.966], [7.792, 0.911, 13.803], [3.846, 7.278, 17.762], [2.35, 10.122, 12.406], [10.013, 8.091, 19.464], [0.411, 2.763, 19.822], [0.233, 8.005, 16.275], [4.591, 9.618, 16.644], [4.296, 6.029, 15.172], [7.256, 3.358, 16.06], [10.113, 1.07, 15.216], [8.544, 1.225, 17.474], [5.264, 8.241, 14.227], [1.684, 6.561, 16.092], [9.716, 9.584, 16.965], [5.193, 7.743, 16.222], [2.488, 5.986, 14.322], [1.172, 9.181, 15.085], [4.558, 2.978, 15.953], [2.498, 4.077, 14.362], [4.158, 1.046, 16.065]]}, "run_times": ["melt and quench of 2 cells with the learned potential PET-MAD, 64 runs (169 atoms): 2,537 to 5,374 s each on 4 vCPUs (AMD EPYC, Intel Xeon).", "r²SCAN relaxation, 128 runs (169 atoms): 93 to 1,081 s each on 16 vCPUs (AMD EPYC, Intel Xeon).", "HSE06 single point, 4 runs (169 atoms): 486 to 819 s each on 16 vCPUs (AMD EPYC, Intel Xeon)."]}